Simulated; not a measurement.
{"material": "amorphous SiO₂/largely crystalline HfO₂ with an oxide layer of 75% C and 25% Ag", "family": "dipole layers between amorphous silica and largely crystalline hafnia", "design": {"dopant": "C", "codopant": "Ag", "share": 25}, "added_cations_1e14_per_cm2": {"Ag": 1.81, "C": 5.44}, "method": "Learned potentials made this structure. NEP89 quenched the two films, and PET-MAD relaxed them, and then, with every mass set to 25 u, melted the middle of the stack at 5000 K, held it at 3200 K for 4.5 ps, cooled it to 1400 K in 9 ps and then to 100 K, and relaxed it. r²SCAN at 500 eV (PAW, Γ point, dipole correction) then relaxed it for up to 12 steps, towards 0.12 eV/Å. Atoms tagged 0 stayed where the potentials put them, and those tagged 2 moved as one body. The undoped stacks' and crystalline oxides' values were calculated beforehand in the DFT code, with the same PAW files. A threshold shift is the vacuum step of a blank, which is the same stack with a layer of HfO₂, less this stack's. In trials with C alone, no chain of bonds joined the silica to the hafnia in 12 of 16 cells. The shift of such a cell is that of two separate faces with the oxide between them, and not of a bonded gate stack. About half of the carbon was free CO₂.", "check_against_measurements": "This method missed its check: for six elements, differences between mean shifts were 0.32 V off, where 0.25 was allowed and predicting no change gives 0.44. That supports a large change's direction, and not its size. The other quantities are unchecked. No measured shift was compared for Ag. No measured shift was compared for C.", "limits": "There is no silicon channel, gate metal or fixed charge, and the layer was put at the interface by hand. The potentials have no explicit long-range electrostatics. PET-MAD's energies favour large dipoles more than r²SCAN's do, so it probably exaggerates differences between layers. The slab's free faces can set its gap. The melt's height is fixed by an assumed volume for each oxide, which the added thickness mostly repeats.", "note": "This is one small glass. Its step scatters from glass to glass by 0.6 to 1.2 V, depending on the layer, so only the mean of many is a prediction. A state's shares are as the DFT code divides it among the atoms, and another division would give other shares.", "zero_of_the_shifts": "The blank only adds HfO₂ to HfO₂, which should shift nothing, yet its vacuum step lies 0.26 ± 0.05 V from that of the stack with no layer, for an unknown cause. So the zero of these shifts is unsure by about that much, and those from the blank were mostly more negative than the measured ones.", "threshold_shift_of_all_cells_V": {"mean": -0.97, "standard_error": 0.121, "cells": 117, "mean_from_the_stack_with_no_layer": -0.696}, "left_out_of_the_mean_because": "the gap was under 0.2 eV", "r2SCAN": {"vacuum_step_hafnia_less_silica_eV": -4.31, "slab_gap_eV": 0.031, "highest_filled_state_shares": {"O": 0.95, "Si": 0.04, "Hf": 0.0, "C": 0.0, "Ag": 0.0}, "lowest_empty_state_shares": {"O": 0.44, "Si": 0.0, "Hf": 0.42, "C": 0.01, "Ag": 0.12}, "threshold_shift_V": 2.766, "largest_force_left_eV_per_angstrom": 0.357, "dopants": {"Ag": {"effective_coordination_number": 2.37, "oxygen_bond_angstrom": 2.201, "share_of_its_oxygens_on_Si": 0.5, "share_of_its_oxygens_on_Hf": 0.5}, "C": {"effective_coordination_number": 2.24, "oxygen_bond_angstrom": 1.197, "share_of_its_oxygens_on_Si": 0.14, "share_of_its_oxygens_on_Hf": 0.36}}, "Si_O_Si_bridges": 46, "oxygens_on_one_Si": 4, "O_O_bonds": 0}, "structure_from_the_learned_potentials": {"cell_angstrom": [10.5, 10.5, 30.0], "elements": "O Si Si Si O O O Si O O O O O O O Si O O Si Si O O Si O O Si O O Si O Si O Si O Si O O O Si O O O O O Si Si O O O Si O O O O Si O O Si O O O O O Si O Si O Si Si Si O O O O O Hf O Hf O O Hf Hf Hf Hf Hf O O O Hf O O O O Hf O Hf O O O O O O O O O O O O O Hf O Hf Hf O Hf Hf O O O O Hf Hf O O O Hf O O Hf O Hf Hf Hf O O O Hf O O O O Hf O O C O C O O O O C O C Ag C O Ag O O O O C O O", "tags": "111010100110101011000100100011101000011111101111011010101000010100111010111121111111212121222221221212221222122122211111211122211122221122122121111111111111111111111", "positions_angstrom": [[0.324, 8.065, 12.442], [7.092, 9.471, 10.507], [1.694, 7.318, 11.827], [6.634, 8.382, 7.533], [1.867, 0.776, 12.627], [3.826, 2.789, 8.847], [6.708, 5.231, 12.733], [9.465, 2.589, 8.3], [0.504, 2.255, 7.836], [8.232, 7.364, 13.036], [1.45, 7.425, 10.222], [0.215, 10.23, 7.794], [5.764, 8.883, 11.276], [9.564, 5.928, 6.113], [7.34, 0.578, 10.783], [0.152, 10.073, 6.158], [0.948, 3.075, 11.67], [6.094, 2.852, 13.579], [8.408, 1.641, 5.864], [4.251, 2.934, 7.308], [5.741, 6.997, 7.534], [4.232, 10.004, 13.008], [5.97, 5.375, 7.455], [7.142, 5.053, 6.392], [7.982, 2.945, 11.937], [5.689, 0.572, 6.126], [8.088, 7.968, 6.989], [10.138, 7.206, 8.423], [0.845, 1.441, 11.532], [1.555, 5.713, 12.195], [6.582, 3.671, 12.266], [8.391, 1.663, 7.498], [4.164, 3.008, 10.44], [6.766, 9.087, 8.975], [2.854, 0.858, 6.171], [1.548, 0.157, 5.499], [4.211, 0.313, 5.456], [1.257, 0.921, 10.038], [0.202, 6.478, 9.721], [3.839, 1.74, 14.141], [5.601, 3.485, 11.008], [8.515, 8.87, 11.027], [3.145, 4.185, 10.871], [4.683, 4.481, 7.008], [9.296, 7.724, 11.869], [4.676, 8.549, 12.437], [5.536, 7.549, 13.444], [9.228, 2.281, 9.831], [3.076, 2.492, 6.246], [5.068, 2.617, 14.777], [0.803, 4.956, 9.764], [6.43, 4.784, 8.891], [9.52, 6.487, 10.846], [9.149, 4.119, 7.904], [6.892, 6.624, 13.523], [2.651, 0.53, 7.781], [3.208, 7.851, 12.151], [9.586, 7.378, 6.89], [9.504, 0.503, 5.465], [8.792, 3.213, 5.465], [6.974, 1.133, 5.275], [3.901, 1.653, 11.351], [6.045, 9.573, 6.62], [3.492, 0.926, 12.751], [5.433, 1.809, 7.162], [8.686, 4.574, 6.41], [9.819, 1.004, 11.897], [8.523, 1.654, 11.13], [1.588, 4.466, 11.123], [1.196, 0.878, 8.415], [5.951, 1.972, 16.089], [10.424, 8.464, 5.993], [8.31, 2.728, 20.999], [1.303, 10.47, 20.845], [3.042, 2.817, 19.062], [8.142, 6.87, 19.113], [10.1, 1.328, 22.91], [3.081, 4.155, 20.576], [4.818, 7.991, 21.054], [8.546, 5.23, 20.279], [4.843, 1.462, 19.478], [10.049, 3.914, 20.634], [10.042, 9.317, 20.534], [6.6, 9.43, 20.606], [6.6, 5.108, 24.298], [1.139, 5.212, 20.439], [4.851, 9.06, 24.663], [4.84, 0.046, 20.938], [4.851, 7.692, 23.193], [8.238, 6.626, 17.106], [3.095, 3.857, 22.713], [6.6, 6.575, 22.904], [10.103, 3.857, 22.716], [10.099, 5.106, 24.301], [3.098, 1.328, 22.907], [8.291, 1.433, 19.134], [4.847, 3.81, 24.663], [1.352, 9.056, 24.664], [3.113, 0.344, 19.084], [10.099, 6.576, 22.908], [6.507, 2.8, 19.113], [1.352, 3.809, 24.675], [1.349, 0.999, 24.725], [8.35, 1.002, 24.724], [10.212, 2.347, 14.737], [8.346, 6.254, 24.722], [6.607, 3.855, 22.715], [4.851, 1.0, 24.717], [3.156, 5.588, 19.028], [4.85, 2.441, 23.192], [6.607, 9.104, 22.709], [1.306, 1.396, 19.406], [1.349, 7.691, 23.19], [1.348, 6.253, 24.722], [8.35, 7.693, 23.19], [1.498, 6.867, 19.343], [4.844, 5.262, 20.868], [1.677, 7.044, 14.886], [10.132, 0.195, 18.963], [1.399, 7.952, 21.028], [10.1, 10.353, 24.296], [3.108, 9.434, 20.624], [9.408, 6.15, 15.269], [6.505, 8.074, 19.094], [3.101, 6.577, 22.908], [6.602, 10.356, 24.294], [10.102, 9.105, 22.709], [10.117, 7.711, 19.107], [6.616, 4.143, 20.548], [8.313, 7.977, 20.966], [1.349, 2.444, 23.199], [8.352, 2.445, 23.197], [3.099, 10.352, 24.294], [8.355, 3.811, 24.674], [1.135, 9.859, 15.749], [10.114, 2.726, 19.042], [3.099, 5.105, 24.299], [6.603, 1.327, 22.905], [1.363, 2.697, 21.041], [4.851, 6.253, 24.725], [8.353, 9.059, 24.666], [4.823, 6.751, 19.447], [3.099, 9.104, 22.708], [3.115, 8.095, 19.078], [1.404, 6.767, 15.958], [4.792, 2.756, 21.042], [1.282, 0.316, 16.361], [1.176, 4.035, 15.355], [1.22, 6.517, 17.09], [4.808, 7.328, 17.006], [4.337, 9.47, 16.262], [8.361, 6.386, 15.82], [7.918, 1.548, 17.113], [4.591, 8.412, 16.623], [3.375, 3.633, 17.116], [0.43, 3.205, 15.025], [1.441, 1.284, 17.0], [6.046, 4.578, 16.949], [6.478, 0.307, 19.047], [7.15, 6.383, 15.181], [4.521, 3.992, 15.399], [8.357, 0.008, 20.701], [7.05, 1.117, 16.223], [7.125, 0.098, 15.592], [6.45, 5.552, 18.962]]}, "structure_after_r2SCAN": {"cell_angstrom": [10.5, 10.5, 30.0], "elements": "O Si Si Si O O O Si O O O O O O O Si O O Si Si O O Si O O Si O O Si O Si O Si O Si O O O Si O O O O O Si Si O O O Si O O O O Si O O Si O O O O O Si O Si O Si Si Si O O O O O Hf O Hf O O Hf Hf Hf Hf Hf O O O Hf O O O O Hf O Hf O O O O O O O O O O O O O Hf O Hf Hf O Hf Hf O O O O Hf Hf O O O Hf O O Hf O Hf Hf Hf O O O Hf O O O O Hf O O C O C O O O O C O C Ag C O Ag O O O O C O O", "tags": "111010100110101011000100100011101000011111101111011010101000010100111010111121111111212121222221221212221222122122211111211122211122221122122121111111111111111111111", "positions_angstrom": [[0.22, 8.035, 12.454], [6.991, 9.495, 10.498], [1.591, 7.287, 11.836], [6.634, 8.382, 7.533], [1.703, 0.671, 12.566], [3.826, 2.789, 8.847], [6.613, 5.251, 12.627], [9.465, 2.589, 8.3], [0.504, 2.255, 7.836], [8.196, 7.276, 13.119], [1.37, 7.377, 10.242], [0.215, 10.23, 7.794], [5.603, 8.973, 11.202], [9.564, 5.928, 6.113], [7.252, 0.596, 10.746], [0.152, 10.073, 6.158], [0.849, 3.047, 11.724], [5.889, 3.021, 13.647], [8.408, 1.641, 5.864], [4.251, 2.934, 7.308], [5.741, 6.997, 7.534], [4.1, 10.013, 13.003], [5.97, 5.375, 7.455], [7.142, 5.053, 6.392], [7.842, 2.897, 11.996], [5.689, 0.572, 6.126], [8.088, 7.968, 6.989], [10.138, 7.206, 8.423], [0.709, 1.423, 11.508], [1.472, 5.686, 12.23], [6.458, 3.671, 12.26], [8.391, 1.663, 7.498], [4.071, 2.975, 10.425], [6.766, 9.087, 8.975], [2.854, 0.858, 6.171], [1.548, 0.157, 5.499], [4.211, 0.313, 5.456], [1.176, 0.923, 10.033], [0.121, 6.444, 9.72], [3.552, 1.828, 13.954], [5.491, 3.421, 11.027], [8.347, 8.856, 11.143], [3.044, 4.13, 10.896], [4.683, 4.481, 7.008], [9.191, 7.7, 11.888], [4.548, 8.587, 12.363], [5.441, 7.581, 13.318], [9.175, 2.323, 9.847], [3.076, 2.492, 6.246], [4.681, 2.737, 14.646], [0.702, 4.919, 9.811], [6.43, 4.784, 8.891], [9.42, 6.498, 10.835], [9.149, 4.119, 7.904], [6.756, 6.628, 13.426], [2.651, 0.53, 7.781], [3.088, 7.856, 12.155], [9.586, 7.378, 6.89], [9.504, 0.503, 5.465], [8.792, 3.213, 5.465], [6.974, 1.133, 5.275], [3.767, 1.579, 11.259], [6.045, 9.573, 6.62], [3.312, 0.887, 12.646], [5.433, 1.809, 7.162], [8.686, 4.574, 6.41], [9.688, 0.995, 11.895], [8.419, 1.673, 11.106], [1.495, 4.43, 11.156], [1.196, 0.878, 8.415], [5.338, 1.989, 15.995], [10.424, 8.464, 5.993], [7.313, 3.104, 20.87], [0.329, 10.856, 20.703], [2.027, 3.194, 18.861], [7.186, 7.202, 18.991], [9.084, 1.725, 22.74], [2.069, 4.525, 20.375], [3.832, 8.366, 20.882], [7.527, 5.593, 20.182], [3.868, 1.828, 19.274], [9.054, 4.29, 20.474], [9.067, 9.675, 20.382], [5.603, 9.781, 20.417], [5.584, 5.504, 24.128], [0.125, 5.588, 20.253], [3.836, 9.456, 24.493], [3.847, 0.418, 20.748], [3.836, 8.088, 23.022], [7.601, 6.581, 17.132], [2.08, 4.254, 22.542], [5.584, 6.972, 22.734], [9.088, 4.253, 22.546], [9.084, 5.502, 24.131], [2.082, 1.724, 22.737], [7.336, 1.775, 19.02], [3.831, 4.207, 24.493], [0.337, 9.453, 24.494], [2.114, 0.716, 18.906], [9.083, 6.972, 22.738], [5.566, 3.142, 18.947], [0.336, 4.206, 24.505], [0.333, 1.395, 24.555], [7.334, 1.399, 24.554], [9.551, 3.02, 14.476], [7.331, 6.651, 24.552], [5.591, 4.251, 22.545], [3.835, 1.397, 24.547], [2.161, 5.958, 18.862], [3.835, 2.838, 23.022], [5.592, 9.501, 22.539], [0.316, 1.762, 19.24], [0.334, 8.087, 23.02], [0.333, 6.649, 24.552], [7.335, 8.09, 23.02], [0.51, 7.24, 19.169], [3.842, 5.628, 20.697], [1.36, 7.267, 14.829], [9.17, 0.534, 18.853], [0.406, 8.334, 20.862], [9.084, 10.75, 24.126], [2.116, 9.816, 20.445], [8.908, 5.771, 15.52], [5.543, 8.418, 18.904], [2.086, 6.973, 22.738], [5.587, 10.753, 24.124], [9.086, 9.502, 22.538], [9.123, 8.096, 18.974], [5.616, 4.496, 20.374], [7.306, 8.342, 20.828], [0.334, 2.84, 23.029], [7.336, 2.842, 23.027], [2.083, 10.749, 24.124], [7.339, 4.207, 24.504], [-0.288, 10.186, 15.65], [9.111, 3.079, 18.912], [2.083, 5.502, 24.129], [5.588, 1.724, 22.735], [0.37, 3.079, 20.875], [3.836, 6.65, 24.555], [7.338, 9.456, 24.496], [3.83, 7.105, 19.279], [2.084, 9.501, 22.537], [2.131, 8.472, 18.913], [0.861, 7.163, 15.85], [3.791, 3.126, 20.847], [-0.031, 0.64, 16.233], [0.831, 4.32, 15.186], [0.378, 7.11, 16.919], [3.821, 7.61, 16.823], [3.578, 9.789, 16.055], [7.851, 6.224, 15.883], [7.271, 1.69, 17.027], [3.716, 8.712, 16.424], [2.729, 3.673, 16.886], [-0.075, 3.691, 14.812], [0.276, 1.612, 16.824], [5.172, 5.037, 16.757], [5.501, 0.656, 18.884], [6.769, 6.387, 15.108], [3.994, 4.064, 15.244], [7.361, 0.356, 20.561], [6.455, 1.226, 16.095], [6.658, 0.237, 15.443], [5.462, 5.912, 18.815]]}, "run_times": ["melt and quench of 2 cells with the learned potential PET-MAD, 64 runs (165 atoms): 2,186 to 5,695 s each on 4 vCPUs (AMD EPYC, Intel Xeon).", "r²SCAN relaxation, 126 runs (165 atoms): 220 to 1,682 s each on 16 vCPUs (AMD EPYC, Intel Xeon).", "HSE06 single point, 4 runs (165 atoms): 579 to 944 s each on 16 vCPUs (AMD EPYC, Intel Xeon)."]}